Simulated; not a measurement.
{"step": "O–H → H on another O, sought towards the channel's middle, in a cell of charge +1", "site": "one of the stack's own O atoms", "place": "0.1 Å into the amorphous SiO₂ from interface 2, amorphous InGaZnO₄ over amorphous SiO₂", "stack": "amorphous SiO₂ on amorphous InGaZnO₄", "series": ["a proton's hop in amorphous SiO₂, towards the channel's middle, in a stack of amorphous SiO₂ on amorphous InGaZnO₄, by its depth at interface 2, amorphous InGaZnO₄ over amorphous SiO₂"], "model": "The clean cell has 245 atoms and is 11.0 × 11.0 Å in the plane. It repeats 14 Å of amorphous InGaZnO₄ and 12 Å of amorphous SiO₂, with no vacuum. The periodic stack has 14 Å of amorphous InGaZnO₄ and 12 Å of amorphous SiO₂, with two abrupt interfaces and no hydrogen. Both glasses were melted and quenched together, with walls to keep their cations from mixing, on the learned potential NEP89, and then annealed on the learned potential PET-MAD, while a restraint kept the layers from polarising along the normal. This one was chosen from 8 that r²SCAN relaxed, by their energies, gaps, built-in fields and odd coordinations. r²SCAN aged it by keeping whichever of 644 local disturbances lowered it, and relaxed its atoms and its period at a fixed area. The disorder of so small a cell leaves a built-in field of about 0.6 V/nm in the amorphous SiO₂, in r²SCAN. It is one model of many possible local structures.", "method": "Plane-wave PAW DFT in our DFT code, with waves that fade out about a cutoff of 510 eV and end at 561, the one k-point (¼, ¼, ¼) and 0.01 eV of Gaussian smearing. A model of springs sketched routes for this step, with its possible partners and the sides from which they meet. A learned potential followed those, and proposed 3 routes. The meta-GGA r²SCAN took a single point at each one's top, and relaxed the ends of each, with all atoms free in a fixed lattice. It ran a climbing-image nudged elastic band of five inner images on 1 of them. The screened hybrid HSE06 then relaxed that route's ends and band again. The values in the double range-separated hybrid HISS are single points on HSE06's structures. A charge's periodic images are removed by this study's own solution of Komsa and Pasquarello's model for layered dielectrics. A band edge is the bulk's in the same functional, lined up by the potential in its layer. Every functional's start, top and end were solved with a search for lower electronic states. This is one step at one site of one model, and another mechanism can be lower. The energies have no vibrations, tunnelling or temperature.", "known_errors": "Against 10 measured activation energies of H₂'s reaction with dangling bonds and of the H's loss, with zero-point terms, HSE06 was 0.35 eV off on average (16% of their size). That missed our marks, but beat predicting no change between like cases. The others' mean misses were: HISS 0.36 eV (17%), r²SCAN 0.39 eV (18%). At the Si and Ge of a channel, its barriers counted from H₂ in the gas were on average 0.33 eV too low (21%), and its energies to free an H atom 0.48 eV too high (18%). Some of the measured barriers count from H₂ dissolved in the oxide, which could move that first error by 0.1 eV (6%) either way. Those are all in Si, SiGe, SiC or SiO₂, and no other material's, passivant's or step's energy was checked. In 162 cases drawn at random, a wider search from another seed found a top over 0.1 eV lower in r²SCAN for 11, by up to 1.05 eV (65% of its barrier). In 124 cases, VASP's r²SCAN barrier on the same structures differed by 0.01 eV on average (0.9%).", "notes": ["The two paths differ in whether Zn51–O225 changes, so some of the functionals' spread may come from that."], "conventions": "The reaction energy is the end's less the start's. Each is this route's own local minimum, with the reactants or the products side by side, and their lowest form can lie well under it. Atoms keep their numbers in the clean stack, but for added ones and the site's own H, which follow those, and z runs across the layers. Each near atom is given in one periodic image, so a bond may cross the cell's edge. An IAO charge is an atom's charge in our DFT code's intrinsic atomic orbitals. This thin cell's gap is wider than the bulk's, so it can hold a carrier on atoms that it would leave in a thick layer.", "bonds_in_HSE06": {"broken": ["Zn51–O225", "O180–H246"], "formed": ["Ga12–O111", "In34–O180", "Zn51–O201", "O92–H246"]}, "barrier_eV": {"HSE06": 0.81, "HISS": 0.87, "r²SCAN": 0.85}, "reverse_barrier_eV": {"HSE06": 1.29, "HISS": 1.32, "r²SCAN": 1.42}, "reaction_energy_eV": {"HSE06": -0.48, "HISS": -0.45, "r²SCAN": -0.57}, "agreement_of_the_functionals": {"spread_of_the_barrier": "0.06 eV, or 7% of HSE06's barrier", "all_give_the_reaction_energy_one_sign": true}, "paths": {"HSE06": {"distance_along_it_angstrom": [0.0, 1.26, 2.4, 3.62, 4.66, 5.83, 6.88], "uncorrected_energy_eV": [0.0, 0.09, 0.28, 0.77, 0.38, -0.3, -0.51], "lengths_angstrom": {"Ga12–O111": [2.43, 2.19, 2.16, 2.15, 2.12, 2.1, 2.1], "In34–O180": [3.35, 3.22, 3.0, 3.28, 3.08, 2.38, 2.23], "Zn51–O201": [2.98, 2.21, 2.21, 2.17, 2.15, 2.11, 2.11], "Zn51–O225": [2.28, 3.14, 3.09, 3.25, 3.15, 3.16, 3.17], "O92–H246": [3.24, 3.06, 2.42, 1.26, 0.97, 0.96, 0.97], "O180–H246": [1.02, 1.0, 0.96, 1.15, 1.94, 2.66, 2.98]}}, "r²SCAN": {"distance_along_it_angstrom": [0.0, 1.24, 2.12, 3.24, 4.15, 5.38, 6.34], "uncorrected_energy_eV": [0.0, 0.09, 0.25, 0.82, 0.41, -0.43, -0.59], "lengths_angstrom": {"Ga12–O111": [2.43, 2.22, 2.18, 2.16, 2.14, 2.11, 2.11], "In34–O180": [3.32, 3.12, 2.93, 3.16, 2.94, 2.32, 2.23], "Zn51–O201": [3.0, 2.3, 2.23, 2.21, 2.16, 2.12, 2.11], "O92–H246": [3.23, 2.95, 2.42, 1.26, 0.98, 0.97, 0.98], "O180–H246": [1.04, 1.0, 0.97, 1.17, 1.9, 2.72, 2.99]}}}, "hydrogen's_vibrations_in_r²SCAN": {"moving_atoms_with_all_others_held": ["H246"], "harmonic_modes_per_cm": {"start": [942, 1329, 2295], "top": ["837i", 1233, 1704], "end": [716, 941, 3450]}, "zero_point_energy_to_add_eV": {"barrier": {"H": -0.101, "D": -0.071}, "reverse_barrier": {"H": -0.135, "D": -0.095}, "reaction_energy": {"H": 0.034, "D": 0.024}}}, "rates": {"about": "Estimates as (kT/h) exp(−barrier/kT), with any zero-point term above, and with no entropy or tunnelling. They are for atoms that already lie as at that end, so the supply of a reactant isn't in them. A barrier under 0.15 eV has none, nor has a path with no top between its ends, or an end that is held or that lies over a dip. The isotope ratio is from the harmonic partition functions of the modes above. An error of 0.1 eV is a factor of 18 at 125 °C, and of 6 at 400 °C.", "forward at 125 °C": {"log10_per_second": {"HSE06": 3.9, "HISS": 3.2, "r²SCAN": 3.4}, "spread_in_decades": 0.7, "rate_over_that_with_D_for_every_moving_H": 2.5}, "forward at 400 °C": {"log10_per_second": {"HSE06": 7.8, "HISS": 7.4, "r²SCAN": 7.5}, "spread_in_decades": 0.4, "rate_over_that_with_D_for_every_moving_H": 1.8}, "reverse at 125 °C": {"log10_per_second": {"HSE06": -1.7, "HISS": -2.1, "r²SCAN": -3.3}, "spread_in_decades": 1.6, "rate_over_that_with_D_for_every_moving_H": 3.5}, "reverse at 400 °C": {"log10_per_second": {"HSE06": 4.5, "HISS": 4.3, "r²SCAN": 3.5}, "spread_in_decades": 1.0, "rate_over_that_with_D_for_every_moving_H": 2.3}}, "electrons_in_HSE06": {"gap of amorphous InGaZnO₄, eV": 2.62, "start": {"iao_charges": {"H246": 0.37, "O92": -0.83, "O180": -0.81}}, "top": {"iao_charges": {"H246": 0.36, "O92": -0.86, "O180": -0.87}}, "end": {"iao_charges": {"H246": 0.37, "O92": -0.75, "O180": -0.87}}}, "ends_in_HSE06": {"start": [{"atom": "H246", "bonds_angstrom": {"O180": 1.022}}, {"atom": "O92", "bonds_angstrom": {"In39": 2.075, "In34": 2.097, "In23": 2.21}, "bond_angles_degrees": [112.9, 114.0, 120.9]}, {"atom": "O180", "bonds_angstrom": {"H246": 1.022, "Si170": 1.688, "In39": 2.261}, "bond_angles_degrees": [103.8, 112.6, 139.0]}], "end": [{"atom": "H246", "bonds_angstrom": {"O92": 0.97}}, {"atom": "O92", "bonds_angstrom": {"H246": 0.97, "In39": 2.203, "In23": 2.323, "In34": 2.423}, "bond_angles_degrees": [92.7, 94.2, 102.6, 115.8, 116.4, 135.9]}, {"atom": "O180", "bonds_angstrom": {"Si170": 1.679, "In39": 2.114, "In34": 2.23}, "bond_angles_degrees": [100.9, 125.4, 132.6]}]}, "near_atoms_in_HSE06_angstrom": {"start": {"H246": [-1.48, 0.06, 0.95], "O180": [-1.11, -0.33, 0.08], "O92": [1.71, -0.11, 0.46], "In39": [0.54, -1.82, 0.42], "In34": [1.63, 0.98, -1.33], "Si170": [-2.33, -0.01, -1.05], "O103": [0.03, 2.71, -0.65], "Zn51": [0.29, 1.83, 2.61], "O94": [-1.94, 1.4, -1.75], "O117": [-0.49, -2.33, 2.16], "O201": [-2.36, 0.51, 2.22], "Zn57": [-1.23, -0.79, 3.21], "O198": [-3.7, -0.05, -0.15], "O124": [-2.32, -1.3, -1.99], "O199": [2.83, -0.64, -2.09], "O185": [2.83, 2.47, -0.42], "O106": [0.26, 0.32, 3.73], "O228": [2.02, -2.99, -0.64], "O187": [1.39, 3.29, 1.91], "O213": [-2.6, 2.83, 0.23], "Ga6": [-4.17, 0.96, 1.43], "In23": [3.7, -0.12, 1.42], "O88": [2.25, -2.05, 3.36], "O98": [3.24, 0.9, 3.16], "Zn60": [1.99, -0.31, 4.42], "O75": [4.58, -1.62, 0.44], "Ga12": [-2.51, 1.99, 3.45], "O225": [1.04, 2.92, 4.48], "O111": [-3.03, 3.9, 4.85]}, "top, those over 0.1 Å from the start": {"H246": [0.0, 0.0, 0.0], "O180": [-0.94, -0.56, -0.36], "O92": [1.22, -0.06, 0.3], "In39": [0.45, -2.08, 0.28], "In34": [1.78, 0.93, -1.4], "Si170": [-2.28, -0.04, -1.14], "O103": [-0.06, 2.71, -0.49], "Zn51": [-0.18, 1.74, 2.22], "O201": [-2.15, 0.82, 2.3], "Zn57": [-1.2, -0.68, 3.17], "O198": [-3.53, -0.08, -0.08], "O124": [-2.56, -1.2, -2.22], "O199": [2.97, -0.69, -2.07], "O185": [2.89, 2.37, -0.29], "O106": [0.29, 0.52, 3.71], "O228": [2.04, -3.11, -0.68], "O187": [1.24, 3.14, 1.97], "O213": [-2.7, 2.82, 0.32], "Ga6": [-3.84, 1.2, 1.36], "In23": [4.18, -0.01, 1.53], "O98": [3.34, 0.94, 3.1], "Zn60": [1.98, -0.26, 4.27], "Ga12": [-2.58, 2.23, 3.66], "O225": [1.28, 3.18, 4.74]}, "end, those over 0.1 Å from the start": {"H246": [1.55, 0.05, 1.57], "O180": [-0.4, -0.34, -0.65], "O92": [1.92, -0.31, 0.75], "In39": [0.55, -1.98, 0.29], "In34": [1.36, 0.86, -1.29], "Si170": [-1.99, -0.07, -1.12], "O103": [0.01, 2.64, -0.53], "Zn51": [-0.24, 1.81, 2.25], "O117": [-0.48, -2.26, 2.09], "O201": [-2.11, 0.85, 2.34], "Zn57": [-1.15, -0.66, 3.18], "O198": [-3.17, -0.17, 0.02], "O199": [2.72, -0.69, -1.98], "O185": [2.82, 2.23, -0.33], "O106": [0.38, 0.51, 3.6], "O228": [2.09, -3.12, -0.62], "O187": [1.25, 3.13, 1.94], "Ga6": [-3.81, 1.12, 1.38], "In23": [4.12, -0.11, 1.47], "O98": [3.39, 0.91, 3.1], "O75": [4.78, -1.63, 0.38], "Ga12": [-2.59, 2.26, 3.68], "O225": [1.25, 3.17, 4.7]}}, "other_routes_in_r²SCAN": ["Its start relaxed to the end's bonds, or most of the way."], "run_times": ["r²SCAN relaxation in our DFT code (245 atoms): 102 s on 16 vCPUs (AMD EPYC).", "r²SCAN single point with a search for lower states in our DFT code, 4 runs (245 to 246 atoms): 120 to 222 s each on 16 vCPUs (AMD EPYC, Intel Xeon).", "sketches of the reaction's routes from a model of springs: 6 s on 2 vCPUs (AMD EPYC).", "searches for saddles and their ends with a learned potential, and not DFT (246 atoms): 19 s on one shared H100.", "r²SCAN single point in our DFT code, 3 runs (246 atoms): 30 to 39 s each on 16 vCPUs (AMD EPYC).", "r²SCAN relaxation of a reaction's end in our DFT code, 6 runs (246 atoms): 74 to 189 s each on 16 vCPUs (AMD EPYC, Intel Xeon).", "r²SCAN elastic band in our DFT code (246 atoms): 724 s on 16 vCPUs (AMD EPYC).", "HSE06 relaxation in our DFT code (245 atoms): 22 s on one H200.", "HSE06 single point with a search for lower states in our DFT code, 3 runs (245 to 246 atoms): 34 to 39 s each on one H200.", "HSE06 relaxation of a reaction's end in our DFT code, 2 runs (246 atoms): 18 to 20 s each on one H200.", "HSE06 elastic band in our DFT code (246 atoms): 93 s on one H200.", "HSE06 single point with a search for lower states in our DFT code (246 atoms): 39 s on one H100.", "HISS single point with a search for lower states in our DFT code, 4 runs (245 to 246 atoms): 51 to 61 s each on one H200.", "r²SCAN displacements of hydrogen in our DFT code, 3 runs (246 atoms): 128 to 154 s each on 16 vCPUs (AMD EPYC)."]}